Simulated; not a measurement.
{"formula": "Sr2Mg4InSn3", "space_group": "P-4m2", "property": "orbital make-up of the electronic states", "method": {"name": "r²SCAN, with Löwdin's projections of the states", "program": "our DFT code", "known_error": "In our tests on 61 crystals, our DFT code and VASP agreed within 0.05 eV on a centre and 1 point on a share nine times in ten, but another choice of orbitals often changes a share by 10 to 60% of itself, and typically moves a centre by 0.1 eV, or by 0.3 for an early metal's d and 0.7 for a metal's p."}, "notes": ["Our DFT code projects the states on free atoms' orbitals, made orthogonal by Löwdin's method, and our own script averages over energy, so counts and shares are approximate.", "A shell's centre is the mean energy of the middle 80% of its filled states, over all its element's atoms, and its marks are the means around their 10% and 90% points. Its count includes its share of the bonds, so a formally empty shell has one too.", "Energies are from the Fermi level, and states are counted down to −17 eV. A shell may have gaps between its marks, so its centre is a mean and needn't be a level. Weight in a distant band can pull a mark far out, and the centre too.", "Densities of states are of both spins, and are converged to about 5%, except beside narrow peaks and in dips. Those at the Fermi level are averaged over about 0.1 eV, so beside a steep edge they take in its tail.", "The rest of the states lies in shells that aren't named, such as most elements' outer s, or in no orbital, as between the atoms. Most metals' empty p shells aren't projected on, so their neighbours' counts and shares take in part of that weight.", "The empty d shell of Sr is projected on for the shares, and not for the counts.", "The d shell of Sr is wide enough to take in part of the neighbours' states, so its weight at the Fermi level can be too high.", "These states are calculated without spin–orbit coupling, which would split In 5p and Sn 5p."], "structure": {"cell": {"a": 4.742, "c": 12.371}, "sites": [["Sr", "2g", 0, 0.5, 0.2481], ["Mg", "1a", 0, 0, 0], ["Mg", "1b", 0.5, 0.5, 0], ["Mg", "2g", 0, 0.5, 0.6385], ["In", "1c", 0.5, 0.5, 0.5], ["Sn", "1d", 0, 0, 0.5], ["Sn", "2g", 0, 0.5, 0.862]], "relaxed_in": "r²SCAN", "starting_structure": "a calculated one from the Alexandria database"}, "values": {"filled_shells": {"In 5s": {"electrons_per_atom": 1.5, "centre_eV": -5.19, "lower_mark_eV": -7.9, "upper_mark_eV": -1.6}, "In 5p": {"electrons_per_atom": 2.8, "centre_eV": -2.16, "lower_mark_eV": -6.4, "upper_mark_eV": -0.5}, "Sn 5s": {"electrons_per_atom": 1.7, "centre_eV": -7.34, "lower_mark_eV": -8.4, "upper_mark_eV": -3.7}, "Sn 5p": {"electrons_per_atom": 4.2, "centre_eV": -2.04, "lower_mark_eV": -4.0, "upper_mark_eV": -0.6}}, "states_at_the_fermi_level_per_eV_per_atom": 0.22, "mean_states_per_eV_per_atom_in_ranges_from_the_fermi_level": {"−1.5 to 0 eV": 0.48, "−0.3 to 0 eV": 0.28, "0 to 0.3 eV": 0.21, "0 to 1.5 eV": 0.25}, "shares_at_the_fermi_level_percent": {"Sn 5p": 53, "Sr 4d": 17, "In 5p": 16, "In 5s": 5, "Sn 5s": 2, "the rest": 7}, "states_at_the_fermi_level_per_eV_per_atom_of_its_element": {"Sr 4d": 0.18, "In 5s": 0.099, "In 5p": 0.35, "Sn 5s": 0.018, "Sn 5p": 0.38}}, "ground_state": {"method": "r²SCAN", "program": "our DFT code", "energy_above_hull_meV_per_atom": 23, "magnetic_order": "none"}, "notes_on_the_results": {"notes": ["Within 1.5 eV of the Fermi level the density of states, per eV and atom and averaged over about 0.1 eV, is highest (0.71) at −1.10 eV. It stays above half of that from −2.98 to −0.38 eV, which reaches beyond those 1.5 eV. Within 1.5 eV of the Fermi level it is lowest (0.010) at +0.65 eV."]}, "run_times": {"this_property": ["Our DFT code, r²SCAN single point with density of states, 2 runs (10 atoms, 192 k-points, 1,176-point k-mesh for the density of states): 31 to 33 s each on 16 vCPUs (AMD EPYC).", "Of these, the runs added for the analysis of the shells (methods run: r²SCAN) used 8.3 vCPU-minutes.", "Of these, the runs added for the analysis of the Fermi level (methods run: r²SCAN) used 8.8 vCPU-minutes.", "A calculation may also rest on runs that weren't added for it."]}}